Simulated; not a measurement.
{"formula": "CH6ClN2NaO2", "space_group": "Pmn2_1", "property": "effective masses", "method": {"name": "r²SCAN+rVV10 without spin–orbit coupling or phonons, as the bare bands' conductivity masses, averaged over each edge's carriers at 300 K", "program": "The DFT code and BoltzTraP2 26.3.1", "known_error": "We have no test on bands as narrow as its holes', whose masses depend strongly on the functional, and whose real carriers often hop as small polarons, while in our tests the electrons' masses of 12 semiconductors were 8% off HSE06's."}, "notes": ["A carrier's mass is the harmonic mean over directions.", "The distance to the next band is the least at one k-point, among the states within 0.1 eV of the edge.", "Values are capped at 50 mₑ. A heavier mass is only rough, and the interpolation's noise can make it far too light.", "Coordinates of k are in the reciprocal axes of the conventional cell.", "The remaining notes are on the crystal's structure and ground state.", "The gap in r²SCAN+rVV10 is typically 20 to 30% too narrow, by our tests."], "structure": {"cell": {"a": 17.257, "b": 6.354, "c": 5.073}, "sites": [["Na", "2a", 0, 0.0008, 0], ["Na", "2a", 0, 0.4766, 0.0057], ["C", "4b", 0.1622, 0.2544, 0.2087], ["O", "2a", 0, 0.2393, 0.6511], ["O", "2a", 0, 0.7425, 0.3192], ["O", "4b", 0.0895, 0.2376, 0.2026], ["N", "4b", 0.1976, 0.3844, 0.3794], ["N", "4b", 0.2073, 0.1453, 0.0409], ["H", "4b", 0.0441, 0.7446, 0.4397], ["H", "4b", 0.0433, 0.24, 0.5264], ["H", "4b", 0.1652, 0.4708, 0.5054], ["H", "4b", 0.1822, 0.0283, 0.9356], ["H", "4b", 0.2343, 0.8445, 0.5513], ["H", "4b", 0.2559, 0.3807, 0.4025], ["Cl", "4b", 0.1169, 0.733, 0.7868]], "relaxed_in": "r²SCAN+rVV10", "starting_structure": "a measured one from the Crystallography Open Database"}, "values": {"electron_mass_mₑ": 0.58, "electron_masses_by_direction_mₑ": {"along a": 0.56, "along c": 0.57, "along b": 0.62}, "electron_density_of_states_mass_mₑ": 0.58, "effective_density_of_conduction_states_at_300_K_per_cm3": 1.1e+19, "conduction_bottom_at": "Γ", "distance_to_the_next_conduction_band_eV": 0.3, "hole_mass_mₑ": 5.2, "hole_masses_by_direction_mₑ": {"along c": 2.5, "along b": 5.5, "along a": "over 50"}, "hole_density_of_states_mass_mₑ": 9.1, "effective_density_of_valence_states_at_300_K_per_cm3": 6.9e+20, "valence_top_at": "near k = (0, 0, 0.4)", "distance_to_the_next_valence_band_eV": 0.0}, "ground_state": {"method": "r²SCAN+rVV10", "program": "dft", "energy_above_hull_meV_per_atom": 20, "magnetic_order": "none"}, "notes_on_the_results": {"notes": ["Holes, whose edge lies at a point near k = (0, 0, 0.4): 2.53 mₑ along c, 5.47 along b and 250 along a, with a harmonic mean of 5.16. Their density-of-states mass, with all bands and valleys, is 9.13 mₑ. At the edge's own wavevector, the next band lies 0.01 eV lower. Among the states within 0.1 eV of the edge, that vertical distance falls to zero."]}, "run_times": {"this_property": ["r²SCAN+rVV10 single point with band energies, 7 runs (52 atoms, 18 k-points): from 9 s (bands at 1 k-point) to 87 s (bands at 320 k-points) on 16 vCPUs (AMD EPYC), summing to 5.9 min.", "BoltzTraP2, band interpolation and Boltzmann transport (52 atoms, 7 bands, 495 irreducible k-points): 11 s on 4 vCPUs (AMD EPYC).", "Together these used 95 vCPU-minutes."]}}